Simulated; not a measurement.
{"formula": "YCuAs2", "space_group": "I4/mmm", "property": "plasma frequency and Fermi velocity", "method": {"name": "r²SCAN", "program": "The DFT code and BoltzTraP2 26.3.1", "known_error": "In our tests on 28 metals, its plasma frequencies missed the measured ones by 13% in the median and were mostly too high, most of all in the magnets Fe and FeSn, at 1.7 and 2.6 times the measured."}, "notes": ["BoltzTraP2 interpolated the bands from 2299 irreducible k-points. The sums over the Fermi surface are at 300 K, without spin–orbit coupling. The plasma frequency is Drude's, unscreened. All electrons are taken to have one mean free path λ, which isn't calculated. Correlations that make electrons heavier are left out."], "caution": "The crystal's structure or ground state is in some doubt; see the notes after the results.", "values": {"plasma_frequency_eV": 5.33, "rms_fermi_velocity_1e5_m_per_s": 10.9, "resistivity_times_mean_free_path_1e-16_ohm_m2": 21.2, "lowest_plasma_frequency_eV": 1.2, "highest_plasma_frequency_eV": 6.47, "resistivity_times_mean_free_path_along_best_axis_1e-16_ohm_m2": 14.5, "resistivity_times_mean_free_path_along_worst_axis_1e-16_ohm_m2": 249}, "structure": {"cell": {"a": 3.88, "c": 19.921}, "sites": [["Y", "4e", 0, 0, 0.1182], ["Cu", "4d", 0, 0.5, 0.25], ["As", "4c", 0, 0.5, 0], ["As", "4e", 0, 0, 0.3285]], "relaxed_in": "r²SCAN", "starting_structure": "a calculated one from the Alexandria database"}, "ground_state": {"method": "r²SCAN", "program": "dft", "energy_above_hull_meV_per_atom": 17, "magnetic_order": "none"}, "notes_on_the_results": {"notes": ["The plasma frequency is 6.47 eV in the ab plane and 1.20 along c, with a root mean square of 5.33. On their own k-mesh, these sums have 0.17 states per eV and atom at the Fermi level.", "The resistivity times λ is 14.5 × 10⁻¹⁶ Ω m² in the ab plane and 249 along c, with a harmonic mean of 21.2.", "The remaining notes are on the crystal's structure and ground state.", "The crystal lies 17 meV per atom above another structure of this formula, a measured one (COD 8100824) in space group P4/nmm."]}, "run_times": {"this_property": ["r²SCAN single point with band energies, 2 runs (8 atoms, 288 k-points): 14 s (bands at 65 k-points) and 23 s (bands at 157 k-points) on 4 vCPUs (AMD EPYC).", "r²SCAN single point with band energies, 8 runs (8 atoms, 288 k-points): from 12 s (bands at 335 k-points) to 25 s (bands at 1,149 k-points) on 16 vCPUs (AMD EPYC), summing to 2.3 min.", "BoltzTraP2, band interpolation and Boltzmann transport, 5 runs (8 atoms, 4 bands): from 6 s (335 irreducible k-points) to 36 s (2,299 irreducible k-points) on 4 vCPUs (AMD EPYC), summing to 66 s.", "Together these used 43 vCPU-minutes."]}}